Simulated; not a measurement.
{"formula": "VTc", "space_group": "Pm-3m", "property": "vacancy", "of": {"defect": "Tc vacancy", "charge": 0}, "method": {"name": "r²SCAN supercell, relaxed in a fixed cell", "program": "dft", "known_error": "In 25 pure metals the vacancy's energy was 0.3 eV from the measured one on average and up to 1.1 eV off; no alloy or metallic compound was checked, and of magnetic compounds only two oxides, whose O vacancies were 0.3 and 0.9 eV too high."}, "notes": ["It is in a supercell of 64 atoms that repeats every 10.4 Å.", "In the compound the chemical potential of Tc is at most its element's, and wherever it is lower, the vacancy costs less by as much."], "structure": {"cell": {"a": 3.006}, "sites": [["V", "1a", 0, 0, 0], ["Tc", "1b", 0.5, 0.5, 0.5]], "relaxed_in": "r²SCAN", "starting_structure": "a measured one from the Crystallography Open Database"}, "values": {"formation_energy_with_its_atom_put_in_its_element_eV": 3.35, "the_same_with_no_atom_moved_eV": 3.49, "element_as": "hcp Tc (space group P6_3/mmc)", "change_of_net_moment_muB": 0.0}, "ground_state": {"method": "r²SCAN", "program": "dft", "energy_above_hull_meV_per_atom": 0, "magnetic_order": "none"}, "notes_on_the_results": {"notes": ["Relaxing moves the nearest atoms: 8 V by 0.05 Å inwards; 6 Tc by 0.02 Å inwards.", "A learned potential (PET-OMat) gave DFT its first guess, and found no other low minimum by pushing the atoms around this vacancy."]}, "run_times": {"this_property": ["The learned potential PET-OMat, relaxations of a supercell with a vacancy (63 atoms, 1 defect position): 21 s on 16 vCPUs (Intel Xeon).", "r²SCAN relaxation in a fixed cell, 2 runs (3×3×3 k-mesh, 3 steps): 15 s (64 atoms) and 24 s (63 atoms) on 16 vCPUs (AMD EPYC).", "r²SCAN single point, 4 runs (63 atoms): from 15 s (3×3×3 k-mesh) to 44 s (6×6×6 k-mesh) on 16 vCPUs (AMD EPYC), summing to 2.0 min.", "r²SCAN single point, 2 runs (2 atoms): 4 s (864 k-points) and 6 s (6,912 k-points) on 4 vCPUs (AMD EPYC).", "Together these used 49 vCPU-minutes.", "Its runs, timed or not, include those on the perfect crystal, but not any shared ones behind its element's energy."]}}